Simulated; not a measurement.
{"formula": "Na3Ca3IO8", "space_group": "R-3m", "property": "relaxed structure and formation energy", "method": {"name": "r²SCAN", "program": "dft", "known_error": "On oxides and halides in our tests, it missed measured formation enthalpies by 0.07 eV per atom and volumes by 1% on average. Its competing phases and elements may have used any of our builds. Put on one zero, their energies agreed within 0.13 meV per atom in nine of ten, but about one magnetic run in fifty ended in another state."}, "notes": ["A learned potential took the relaxation's first steps, and DFT finished it. No distortion of lower symmetry was looked for, except any that an order of spins or orbitals brings, so the crystal may be unstable against one.", "The values with spin–orbit coupling rest on a further run, with no atom moved. All the others leave it out.", "The hull is built from a list of measured and predicted phases of these elements, in the same method. Most of those were relaxed by a learned potential and then loosely by DFT, which in a few left the potential's cell as it was.", "A label such as O1 counts that element's sites, in the structure's order.", "The formation energy is relative to bcc Na, fcc Ca, solid I₂ and O₂ molecules.", "Our list of phases has no other structure of this formula, so none was compared.", "The gap in r²SCAN is typically 20 to 30% too narrow, by our tests."], "values": {"formation_energy_eV_per_atom": -2.043, "energy_above_hull_meV_per_atom": 61, "cohesive_energy_eV_per_atom": 4.27, "band_gap_eV": 1.49, "gap_is_direct": true, "least_direct_gap_eV": 1.49, "density_g_per_cm3": 3.42, "volume_Å3_per_atom": 14.39, "magnetic_order": "none", "formation_energy_with_spin_orbit_eV_per_atom": -2.037, "band_gap_with_spin_orbit_eV": 1.49, "least_direct_gap_with_spin_orbit_eV": 1.49, "dimensions_of_bonding": 3, "is_polar": false, "nearest_neighbours_Å": {"I–O": 1.9, "Ca–O": 2.26, "Na–O": 2.43}, "neighbours": {"Na": "6 O (4 at 2.43 and 2 at 2.51 Å) [NaO₆ octahedron, angles 68 to 112°]", "Ca": "6 O (2 at 2.26 and 4 at 2.43 Å)", "I": "6 O at 1.90 Å [IO₆ octahedron]", "O1": "3 Ca at 2.26 Å and 3 Na at 2.51 Å", "O2": "1 I at 1.90 Å, 2 Na at 2.43 Å and 2 Ca at 2.43 Å"}, "shortest_distances_of_other_pairs_Å": {"Na–Ca": 3.35, "Na–Na": 3.38, "Ca–Ca": 3.38}, "lowest_mixture_of_other_formulas": [{"formula": "Na5IO6", "space_group": "C2/m", "share_of_atoms": 0.4, "formation_energy_eV_per_atom": -1.462, "structure_is_from": "the Materials Project"}, {"formula": "NaCa2IO6", "space_group": "P2_1/c", "share_of_atoms": 0.333, "formation_energy_eV_per_atom": -1.983, "structure_is_from": "the Materials Project"}, {"formula": "CaO", "space_group": "Fm-3m", "share_of_atoms": 0.267, "formation_energy_eV_per_atom": -3.219, "structure_is_from": "the Materials Project"}], "energy_above_that_mixture_meV_per_atom": 61}, "structure": {"cell": {"a": 6.767, "c": 16.332}, "sites": [["Na", "9d", 0.5, 0, 0.5], ["Ca", "9e", 0.5, 0, 0], ["I", "3a", 0, 0, 0], ["O", "6c", 0, 0, 0.2632], ["O", "18h", 0.1331, 0.8669, 0.0661]], "relaxed_in": "r²SCAN", "before_relaxation": {"source": "a calculated one from the Alexandria database", "space_group": "R-3m", "cell": {"a": 6.84, "c": 16.608}, "sites": [["Na", "9d", 0.5, 0, 0.5], ["Ca", "9e", 0.5, 0, 0], ["I", "3a", 0, 0, 0], ["O", "6c", 0, 0, 0.2645], ["O", "18h", 0.1334, 0.8666, 0.0659]]}}, "notes_on_the_results": {"notes": ["Through its 6 O, Na shares edges with 4 Na, 4 Ca and 2 I, and corners with 6 Ca. Through its 6 O, Ca shares edges with 4 Na, 4 Ca and 2 I, and corners with 6 Na. Through its 6 O, I shares edges with 6 Na and 6 Ca.", "No moments survive from a start with parallel spins.", "The band gap is direct, at Γ."]}, "run_times": {"relaxation_and_ground_state": ["The learned potential PET-MAD, first guess at the structure, which DFT may not use (15 atoms): 11 s on 4 vCPUs (Intel Xeon).", "r²SCAN single point, 3 runs (15 atoms): from 7 s (3×3×3 k-mesh) to 17 s (50 k-points, spin-polarised) on 4 vCPUs (Intel Xeon), summing to 38 s.", "r²SCAN relaxation (15 atoms, 50 k-points, 6 steps): 16 s on 4 vCPUs (Intel Xeon).", "r²SCAN single point with band energies, 2 runs (15 atoms, 50 k-points): 10 s (bands at 3 k-points) and 15 s (bands at 32 k-points) on 4 vCPUs (Intel Xeon).", "r²SCAN+SOC single point with band energies (15 atoms, 3×3×3 k-mesh, bands at 8 k-points): 12 s on 16 vCPUs (Intel Xeon).", "Together these used 9.2 vCPU-minutes."]}}